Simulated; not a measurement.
{"formula": "PrHo3S6", "space_group": "P2_1/m", "property": "elastic stiffness", "method": {"name": "r²SCAN, from the stresses under strains of about 1% with the atoms relaxed, at 0 K", "program": "our DFT code", "known_error": "In our tests of r²SCAN on semiconductors and insulators without moments, the bulk modulus was typically 6% from the measured one (167 crystals), and the shear modulus 4%, mostly too high (57)."}, "notes": ["The constants are the independent ones, in Voigt's notation, with x along a and y in the plane of a and b.", "The first three moduli are a polycrystal's, as Hill's means of Reuss's and Voigt's bounds, and they give the sound speeds and the Debye temperature. The hydrostatic bulk modulus is a single crystal's, in the limit of zero pressure. The minimum conductivity is Cahill's estimate of what vibrations alone would carry in the same solid fully disordered, at high temperature, and isn't the crystal's.", "An elastically stable crystal can still have unstable vibrations.", "With 4f held in the core, any softening from those electrons' order or their response to a strain is left out. In our tests on 19 such crystals of trivalent lanthanides, eight of them elements, the bulk modulus was typically 4% from the measured one.", "The remaining notes are on the crystal's structure and ground state.", "Pr and Ho are calculated as trivalent, with their 4f electrons held in the core, so those moments and levels are left out. Their PAW files are pslibrary's, regenerated with an added f projector that was set by agreement with VASP.", "The gap in r²SCAN is typically 20 to 30% too narrow, by our tests."], "structure": {"cell": {"a": 11.043, "b": 3.979, "c": 11.321, "beta": 108.8}, "sites": [["Pr", "2e", 0.0497, 0.25, 0.1954], ["Ho", "2e", 0.1615, 0.25, 0.5871], ["Ho", "2e", 0.4421, 0.25, 0.3328], ["Ho", "2e", 0.6797, 0.25, 0.0019], ["S", "2e", 0.1195, 0.25, 0.9635], ["S", "2e", 0.3943, 0.25, 0.558], ["S", "2e", 0.4778, 0.25, 0.1115], ["S", "2e", 0.7332, 0.25, 0.7715], ["S", "2e", 0.8024, 0.25, 0.2514], ["S", "2e", 0.918, 0.25, 0.5928]], "relaxed_in": "r²SCAN", "starting_structure": "a calculated one from the Materials Project"}, "values": {"bulk_modulus_GPa": 78.6, "shear_modulus_GPa": 37.6, "young_modulus_GPa": 97.3, "poisson_ratio": 0.29, "elastically_stable": true, "elastic_constants_GPa": {"C11": 131, "C12": 39.4, "C13": 57.2, "C22": 138, "C23": 53.4, "C33": 142, "C44": 40.2, "C55": 37.5, "C66": 27.5, "C15": 0.2, "C25": -1.1, "C35": -9.8, "C46": -0.3}, "density_g_per_cm3": 5.84, "hydrostatic_bulk_modulus_GPa": 78.2, "bulk_modulus_bounds_GPa": [78.2, 79.0], "shear_modulus_bounds_GPa": [36.8, 38.4], "universal_anisotropy_index": 0.23, "bulk_over_shear_modulus": 2.09, "young_moduli_along_x_y_z_GPa": [105, 115, 104], "linear_compressibilities_along_x_y_z_per_TPa": [4.75, 4.55, 3.49], "longitudinal_sound_speed_km_per_s": 4.7, "transverse_sound_speed_km_per_s": 2.54, "mean_sound_speed_km_per_s": 2.83, "debye_temperature_K": 294, "minimum_lattice_thermal_conductivity_W_per_m_K": 0.66}, "ground_state": {"method": "r²SCAN", "program": "our DFT code", "energy_above_hull_meV_per_atom": 0, "magnetic_order_without_4f_moments": "none"}, "run_times": {"this_property": ["Our DFT code, r²SCAN relaxation in a fixed cell for the elastic constants, 9 runs (20 atoms, 48 k-points): from 11 s (3 steps) to 42 s (5 steps) on 16 vCPUs (AMD EPYC), summing to 4.0 min."]}}